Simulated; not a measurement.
{"formula": "TiFeRuAl", "space_group": "F-43m", "property": "relaxed structure and formation energy", "method": {"name": "r²SCAN", "program": "dft", "known_error": "On magnetic metals in our tests, it missed measured formation enthalpies by 0.08 eV per atom and volumes by 2% on average. Its competing phases and elements may have used any of our builds. Put on one zero, their energies agreed within 0.13 meV per atom in nine of ten, but about one magnetic run in fifty ended in another state."}, "notes": ["A learned potential took the relaxation's first steps, and DFT finished it. No distortion of lower symmetry was looked for, except any that an order of spins or orbitals brings, so the crystal may be unstable against one.", "The hull is built from a list of measured and predicted phases of these elements, in the same method. Most of those were relaxed by a learned potential and then loosely by DFT, which in a few left the potential's cell as it was.", "In our tests the cohesive energies of 22 transition metals missed by 0.4 eV per atom on average, and a compound carries its elements' errors in proportion.", "The states at the Fermi level are averaged over about 0.1 eV.", "Our list of phases has no other structure of this formula, so none was compared.", "r²SCAN puts the magnetic metals Cr, Fe and Co too low in energy beside many of their compounds, so one that has been made can seem unstable, most of all where that element is among its competing phases. In our tests, the formation energies of CoSb, Co₂P, Zr₂Co, HfCo₂, FeGe, FeSi and Cr₃Si lay about 0.1 to 0.2 eV per atom above measured ones, but those of Pt's alloys with Cr or Fe (CrPt₃, FePt, FePt₃ and Fe₃Pt) lay about as far below.", "A non-collinear magnetic order, of which none was calculated, may be lower.", "r²SCAN can give a metal moments that are too large, or that the real one lacks, and can choose the wrong order."], "caution": "Some of these results are doubtful; see the notes after them.", "structure": {"cell": {"a": 5.98}, "sites": [["Ti", "4a", 0, 0, 0], ["Fe", "4c", 0.25, 0.25, 0.25], ["Ru", "4d", 0.75, 0.75, 0.75], ["Al", "4b", 0.5, 0.5, 0.5]], "relaxed_in": "r²SCAN", "before_relaxation": {"source": "a calculated one from the Open Quantum Materials Database", "space_group": "F-43m", "cell": {"a": 5.965}, "sites": [["Ti", "4a", 0, 0, 0], ["Fe", "4c", 0.25, 0.25, 0.25], ["Ru", "4d", 0.75, 0.75, 0.75], ["Al", "4b", 0.5, 0.5, 0.5]]}}, "values": {"formation_energy_eV_per_atom": -0.545, "energy_above_hull_meV_per_atom": 56, "cohesive_energy_eV_per_atom": 5.35, "band_gap_eV": 0.0, "states_at_fermi_level_per_eV_per_atom": 0.28, "unenhanced_sommerfeld_coefficient_mJ_per_K2_per_mol_of_atoms": 0.66, "density_g_per_cm3": 7.2, "volume_Å3_per_atom": 13.37, "magnetic_order": "antiferromagnetic", "kind_of_order_is_decided_in_this_method": true, "net_moment_μB_per_formula_unit": 0.0, "dimensions_of_bonding": 3, "is_polar": false, "nearest_neighbours_Å": {"Fe–Al": 2.59, "Ti–Fe": 2.59, "Ti–Ru": 2.59}, "neighbours": {"Ti": "4 Fe at 2.59 Å, 4 Ru at 2.59 Å and 6 Al at 2.99 Å", "Fe": "4 Al at 2.59 Å, 4 Ti at 2.59 Å and 6 Ru at 2.99 Å", "Ru": "4 Ti at 2.59 Å, 4 Al at 2.59 Å and 6 Fe at 2.99 Å", "Al": "4 Fe at 2.59 Å, 4 Ru at 2.59 Å and 6 Ti at 2.99 Å"}, "lowest_mixture_of_other_formulas": [{"formula": "TiRu2Al2", "space_group": "I4/mmm", "share_of_atoms": 0.625, "formation_energy_eV_per_atom": -0.831, "structure_is_from": "our own calculations"}, {"formula": "TiFe2", "space_group": "Fd-3m", "share_of_atoms": 0.375, "formation_energy_eV_per_atom": -0.218, "structure_is_by_analogy": true}], "energy_above_that_mixture_meV_per_atom": 56}, "notes_on_the_results": {"notes": ["The formation energy is relative to ω-Ti (lower in r²SCAN than its usual form), ferromagnetic bcc Fe, hcp Ru and fcc Al.", "The TiFe₂ in the mixture lies 7 meV per atom below a measured form, which is in space group P6_3/mmc (COD 1539904).", "In its magnetic order, a distortion strains the crystal by up to 2.8%, which is averaged out in the structure that is given.", "It has no gap, as the valence and conduction bands overlap, by at least 0.52 eV."]}, "run_times": {"relaxation_and_ground_state": ["The learned potential PET-OMat, first guess at the structure, which DFT may not use (4 atoms): 9 s on 4 vCPUs (AMD EPYC).", "r²SCAN single point, 7 runs (spin-polarised): from 11 s (4 atoms, 6×6×6 k-mesh) to 74 s (8 atoms, 864 k-points) on 4 vCPUs (Intel Xeon), summing to 3.5 min.", "r²SCAN single point (16 atoms, 256 k-points, spin-polarised, light settings): 40 s on 16 vCPUs (AMD EPYC).", "r²SCAN relaxation, 2 runs (4 atoms, 9×9×9 k-mesh, spin-polarised): 8 s (5 steps) and 14 s (6 steps) on 4 vCPUs (Intel Xeon).", "r²SCAN relaxation, 4 runs (spin-polarised): from 12 s (4 atoms, 16×16×16 k-mesh, 5 steps) to 25 s (16 atoms, 200 k-points, 5 steps) on 16 vCPUs (AMD EPYC), summing to 67 s.", "r²SCAN single point, 7 runs (light settings): from 7 s (4 atoms, 1,024 k-points, spin-polarised) to 53 s (16 atoms, 216 k-points, spin-polarised) on 4 vCPUs (Intel Xeon), summing to 2.1 min.", "r²SCAN single point (16 atoms, 392 k-points, spin-polarised): 32 s on 16 vCPUs (AMD EPYC).", "r²SCAN relaxation (8 atoms, 392 k-points, spin-polarised, 5 steps): 41 s on 16 vCPUs (AMD EPYC).", "r²SCAN single point with band energies, 4 runs (16 atoms, 392 k-points, spin-polarised): from 24 s (bands at 16 k-points) to 77 s (bands at 302 k-points) on 16 vCPUs (AMD EPYC), summing to 2.9 min.", "Together these used 2.0 vCPU-hours."]}}